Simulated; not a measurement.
{"formula": "Ba2SrSnO", "space_group": "Imma", "property": "Bader charges", "method": {"name": "r²SCAN+rVV10, with Bader's analysis of the density", "program": "our DFT code", "known_error": "In our tests on over 100 crystals, our DFT code's and VASP's mean charges of an element differed by 0.01 e in the median, and by about 0.3 e at most, in perchlorates, where our DFT code's match a calculation with all the electrons."}, "notes": ["A Bader charge is not an oxidation state: in a salt it's usually smaller, and in an alloy it also counts how the atoms share the space.", "Our own script averages the atoms' charges, and gives any maximum of the density on a bond between two like atoms of a non-metal or metalloid to those atoms.", "Electrons between the atoms, as in an electride, count as an atom's unless the density has a maximum there.", "The values leave out spin–orbit coupling."], "caution": "The crystal's structure or ground state is in some doubt; see the notes after the results.", "structure": {"cell": {"a": 7.627, "b": 10.451, "c": 7.654}, "sites": [["Ba", "8g", 0.25, 0.0105, 0.25], ["Sr", "4e", 0, 0.25, 0.9766], ["Sn", "4e", 0, 0.25, 0.5057], ["O", "4a", 0, 0, 0]], "relaxed_in": "r²SCAN+rVV10", "starting_structure": "a calculated one, made by putting other elements into a structure from the Materials Project or the Crystallography Open Database and relaxing it with the learned potential PET-OMat"}, "values": {"mean_charges_e": {"Ba": 1.2, "Sr": 1.35, "Sn": -2.24, "O": -1.51}, "mean_basin_volumes_Å3": {"Ba": 28.4, "Sr": 21.7, "Sn": 57.6, "O": 16.6}}, "ground_state": {"method": "r²SCAN+rVV10", "program": "our DFT code", "energy_above_hull_meV_per_atom": 24, "magnetic_order": "none"}, "notes_on_the_results": {"notes": ["The remaining notes are on the crystal's structure and ground state.", "The ground state's bands, in r²SCAN+rVV10, touch or overlap only slightly, and that functional can close a real gap."]}, "run_times": {"this_property": ["Our DFT code, r²SCAN+rVV10 single point with Bader charges (10 atoms, 300 k-points): 16 s on 16 vCPUs (AMD EPYC)."]}}